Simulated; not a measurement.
{"formula": "C10H13O11Pr", "space_group": "P-1", "property": "band gap under pressure", "method": {"name": "r²SCAN+rVV10, from cells of slightly less and more volume with the shape and atoms relaxed, at 0 K", "program": "our DFT code", "known_error": "In our tests of r²SCAN on nine mostly stiff crystals without moments, the gap's dE/d ln V was on average 1.0 eV from the measured one and its dE/dP 7 meV per GPa, though a soft crystal's error per GPa can be many times that; none of those tests used our PAW files with 4f in the core."}, "notes": ["Its molecules, chains or layers are only weakly bound to one another, so the modulus, and any slope per GPa, is rough.", "With 4f held in the core, the band edges are those of the other electrons, and the real crystal may have a 4f level between them.", "The remaining notes are on the crystal's structure and ground state.", "Pr is calculated as trivalent, with its 4f electrons held in the core, so their moment and levels are left out. Its PAW file is pslibrary's, regenerated with an added f projector that was set by agreement with VASP.", "Pr's filled 4f level can really lie above the anions' bands, and narrow the gap greatly.", "The gap in r²SCAN+rVV10 is usually too narrow, unless a real 4f level lies inside it."], "values": {"gap_slope_with_pressure_meV_per_GPa": -71.2, "gap_slope_with_log_volume_eV": 1.75, "least_direct_gap_slope_with_log_volume_eV": 1.74, "hydrostatic_bulk_modulus_GPa": 24.6}, "structure": {"cell": {"a": 8.915, "b": 8.886, "c": 9.7, "alpha": 73.31, "beta": 68.99, "gamma": 68.52}, "sites": [["Pr", "2i", 0.2239, 0.0392, 0.0319], ["H", "2i", 0.0424, 0.8833, 0.3457], ["H", "2i", 0.0601, 0.3693, 0.2705], ["H", "2i", 0.0506, 0.4673, 0.8], ["H", "2i", 0.0709, 0.5838, 0.3631], ["H", "2i", 0.0947, 0.0331, 0.7342], ["H", "2i", 0.1102, 0.5864, 0.5077], ["H", "2i", 0.2509, 0.1333, 0.4961], ["H", "2i", 0.2811, 0.5249, 0.0952], ["H", "2i", 0.2762, 0.7121, 0.2732], ["H", "2i", 0.2892, 0.4763, 0.9273], ["H", "2i", 0.2996, 0.5936, 0.7053], ["H", "2i", 0.4535, 0.7528, 0.1969], ["H", "2i", 0.4211, 0.6609, 0.4351], ["C", "2i", 0.1108, 0.7087, 0.9832], ["C", "2i", 0.2769, 0.5756, 0.9794], ["C", "2i", 0.3288, 0.1952, 0.714], ["C", "2i", 0.3476, 0.195, 0.4523], ["C", "2i", 0.3621, 0.1718, 0.2002], ["C", "2i", 0.4038, 0.2348, 0.5504], ["C", "2i", 0.3978, 0.6531, 0.6632], ["C", "2i", 0.4165, 0.2299, 0.2985], ["C", "2i", 0.4588, 0.6886, 0.7603], ["C", "2i", 0.4672, 0.6913, 0.5095], ["O", "2i", -0.0025, 1.0171, 0.7218], ["O", "2i", 0.016, 0.3285, 0.0066], ["O", "2i", 0.0198, 0.523, 0.7076], ["O", "2i", 0.1046, 0.854, 0.9791], ["O", "2i", 0.1183, 0.6398, 0.4032], ["O", "2i", 0.2072, 0.1922, 0.2258], ["O", "2i", 0.2331, 0.1034, 0.7636], ["O", "2i", 0.339, 0.7785, 0.1893], ["O", "2i", 0.3596, 0.2492, 0.8055], ["O", "2i", 0.413, 0.644, 0.9107], ["O", "2i", 0.4693, 0.0958, 0.0971]], "relaxed_in": "r²SCAN+rVV10", "starting_structure": "a measured one from the Crystallography Open Database"}, "ground_state": {"method": "r²SCAN+rVV10", "program": "our DFT code", "energy_above_hull_meV_per_atom": 122, "band_gap_eV": 3.48, "magnetic_order_without_4f_moments": "none"}, "notes_on_the_results": {"notes": ["With 2% less and more volume (steps of 0.02 in ln V), and the shape and atoms relaxed, the pressure changes by +0.52 and −0.46 GPa, which is a bulk modulus of 24.6 GPa. Each 1% of volume changes a by 0.25%, b by 0.49% and c by 0.09%, and the angles too.", "The r²SCAN+rVV10 gap changes by −37 meV when squeezed and by +33 meV when stretched, so dE/d ln V is 1.75 eV and dE/dP is −71.2 meV per GPa.", "The least direct gap changes by −36 meV when squeezed and by +33 meV when stretched, so its dE/d ln V is 1.74 eV and its dE/dP is −70.6 meV per GPa."]}, "run_times": {"this_property": ["Our DFT code, r²SCAN+rVV10 relaxation in a fixed cell, 11 runs (70 atoms, 80 k-points): from 29 s (1 step) to 5.7 min (9 steps) on 16 vCPUs, summing to 29 min.", "Our DFT code, r²SCAN+rVV10 single point with band energies, 3 runs (70 atoms, 18 k-points, bands at 65 k-points): 37 to 76 s each on 16 vCPUs (Intel Xeon), summing to 2.6 min.", "Together these used 8.3 vCPU-hours."]}}